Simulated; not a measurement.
{"film": "amorphous sp²-bonded BN", "guest": "Cu", "method": "Plane-wave PAW DFT in our DFT code, at Γ, in fixed periodic cells with one added atom of the guest. Many starts were proposed by a learned potential, and r²SCAN found every structure here, with a cutoff of 330 eV, coarse grids and a held total spin. Energies are single points at those structures, with a free spin and the program's search for lower electronic states, in r²SCAN, r²SCAN+rVV10 and PBEsol at 570 eV, and in HSE06 and DD-PBE0 at 510 eV. (The cutoffs are smooth, and the program's warnings quote their upper ends, 10% higher.) Another method may prefer another site, spin or path than r²SCAN's. DD-PBE0 is PBE0 with 1/ε∞ of exact exchange, here 0.27. A full shell with a wide gap was tested for a magnetic state only in r²SCAN. There is no spin–orbit coupling, and no thermal or zero-point term. A cell's highest filled and lowest empty Kohn–Sham levels are given where they lie at the guest, shifted for its images, which can put them outside the gap.", "cells": "The film is modelled by 5 periodic cells, with no surface, which were chosen from 12 for a low energy and a wide gap. Each was built from chosen groups, with no dangling bond, by Wooten, Winer and Weaire's bond switching on our own rough springs, at a chosen 2.1 g/cm³, so its chemistry is assumed, and a deposited film has more defects. The learned potential PET-MAD-S 1.6 then relaxed each, with or without a brief anneal, and kept whichever of 20 or more local disturbances lowered it, and r²SCAN+rVV10 relaxed it to zero stress. This record uses 3 of them.", "check_against_measurements": "We found no measured energy of solution or charge level to check these against. Ten ions' bonds in silica, two silicate glasses and As₂Se₃ were a mean of 3.7% from those in X-ray absorption, and mostly too long, which missed our mark of 3%. The measured ions have compensating charges nearby, which these lack, and six are in a glass of another composition.", "known_errors": "Cells scatter by a median 0.14 eV, and in 10 trials another seed's first search moved the stablest energy by a mean of 0.15 eV (each about 6% of a typical one), and at worst by 0.65 eV. In cells four times as large, 9 energies at charge +1 moved by a mean of 0.02 eV (about 1%), 16 at +2 by 0.10 eV (2%), and 10 at higher charges by 0.25 eV (5%), and at worst by 0.53 eV. About a tenth of charged sites have a potential that is centred away from the guest, and can be further off. VASP's r²SCAN, at the same structures, differed from 21 energies of solution by a mean of 0.04 eV (1.5%). A search twice as hard found a site over 0.1 eV lower for 16 of 81 charges, and ended that much higher for 3. Real films have rarer and deeper sites, and other defects, than a few small cells do, and their density may differ.", "film_alone": {"atoms_in_a_cell": {"B": 66, "N": 66}, "density_g_per_cm3": 2.14, "r²SCAN_permittivity_at_Γ_as_a_median_of_three_cells": {"static": 5.74, "optical": 3.69}, "gap_at_Γ_eV": {"r²SCAN": 2.53, "r²SCAN+rVV10": 2.5, "PBEsol": 1.99, "HSE06": 3.39, "DD-PBE0": 4.33}, "flaws_summed_over_these_cells": {"B with 4 bonds": 2}}, "definitions": "An energy of solution is that of moving one atom from its own crystal (fcc Cu, relaxed in each semilocal method on a dense mesh), or from the vacuum, to the lowest site found in a cell. Any electrons go to or from the middle of that method's gap. A real contact sets another Fermi level, and each eV higher adds the charge × 1 eV, so a negative energy needn't mean that the metal dissolves. A charge is the whole cell's, and needn't be the guest's oxidation state. Its images are corrected by Kumagai and Oba's scheme. Charges from −1 to +2 were tried. A learned potential relaxed over 100 starts in a cell, in its voids and its bonds, and at each charge r²SCAN relaxed the lowest few and some others. In cell 2 r²SCAN also started from low sites found there for Co. In cell 3 r²SCAN also started from low sites found there for Zn. In cell 1 r²SCAN also started from low sites found there for Ag. The guest replaces no atom, so a slow reaction with the film could end lower. A charge has values only if r²SCAN leaves no loose electron, hole or spin in the film in at least half of the cells, though the film's own bonds may take up or give a pair of electrons. A level under 0 or over the gap lies in a band. Two of the film's atoms count as bonded up to 0.33 Å over their covalent radii's sum, unless both are Si, Ge, B or P and they share two or more N, O or C neighbours. A bond is listed as broken or made only if their distance also changes by over 0.5 Å, and a metal's contacts with metals, Si or Ge aren't listed.", "stablest_charge_at_mid-gap": {"r²SCAN": "+1", "r²SCAN+rVV10": "+1", "PBEsol": "+1", "HSE06": "+1", "DD-PBE0": "+1"}, "its_mean_energy_of_solution_eV": {"from_its_crystal": {"r²SCAN": 0.76, "r²SCAN+rVV10": 0.67, "PBEsol": 0.52}, "from_the_free_atom": {"r²SCAN": -3.14, "r²SCAN+rVV10": -3.46, "PBEsol": -3.55, "HSE06": -2.68, "DD-PBE0": -2.69}}, "references'_moments_μB": {"the_free_atom": 1.0}, "mean_charge_levels_over_the_valence_edge_eV": {"r²SCAN": {"+1/−1": 1.35}, "r²SCAN+rVV10": {"+1/−1": 1.36}, "PBEsol": {"+1/−1": 1.05}, "HSE06": {"+1/−1": 1.93}, "DD-PBE0": {"+1/−1": 2.42}}, "methods_agree_on": {"the_stablest_charge": true, "the_sign_from_its_crystal": true, "the_sign_from_the_free_atom": true}, "by_charge": {"−1": {"mean_from_its_crystal_eV": {"r²SCAN": 0.94, "r²SCAN+rVV10": 0.89, "PBEsol": 0.63}, "mean_from_the_free_atom_eV": {"r²SCAN": -2.96, "r²SCAN+rVV10": -3.25, "PBEsol": -3.44, "HSE06": -2.21, "DD-PBE0": -2.18}, "r²SCAN_lowest_sites": {"cell 1": {"from_its_crystal_eV": 0.53, "charge_correction_in_that_eV": 0.18, "film's_bonds_changed": {"broken": {"B–N": 1}, "made": {"B–N": 2}}, "neighbours_Å": "N 1.95, B 1.97, B 2.19, N 2.29", "guest's_Bader_charge_e": 0.27, "cell's_moment_μB": 0, "highest_filled_level": {"over_the_film's_valence_edge_eV": 1.04, "share_on_the_guest": 0.35}, "atoms_within_3.6_Å_of_the_guest_xyz": "N -1.40 -1.35 0.16; B 0.99 1.64 0.48; B -0.80 -1.30 1.56; N -0.53 1.04 -1.97; N 0.32 2.73 -0.23; B -0.34 2.45 -1.46; B -1.99 0.80 -1.98; B -2.61 -1.25 -0.67; B -0.94 -2.82 0.10; N -0.04 -2.63 1.60; N -1.29 -0.77 2.79; N 2.07 2.07 1.36; N -2.59 -0.57 -1.93; B 2.86 -1.33 0.94; B -1.91 0.54 2.63; B 0.18 0.86 -3.28; N 3.39 -0.01 0.91; N -0.22 -3.36 -1.07; N 2.22 -1.72 2.20"}, "cell 2": {"from_its_crystal_eV": 1.21, "charge_correction_in_that_eV": 0.22, "film's_bonds_changed": {"broken": {"B–N": 2}, "made": {"B–N": 3, "B–B": 1}}, "neighbours_Å": "N 1.84, N 1.91, N 2.49", "guest's_Bader_charge_e": 0.62, "cell's_moment_μB": 0, "atoms_within_3.6_Å_of_the_guest_xyz": "N -0.62 -0.10 -1.73; N 0.35 -0.84 1.67; N 2.28 -1.01 -0.05; B -0.78 -1.78 1.66; B 1.77 -1.31 1.34; B -1.06 1.20 -2.16; B 0.29 -0.83 -2.59; B -1.48 -1.48 -1.80; N -1.81 -2.09 -0.49; B 0.01 0.09 2.82; N -2.14 -1.25 1.80; B -2.71 -1.56 0.52; B 3.15 0.14 -0.37; N -0.94 1.23 2.80; N -0.25 -2.19 -2.45; N -2.49 1.24 -1.99; B -1.08 -3.25 -0.11; B 2.69 -2.01 -1.03; N 1.23 -0.04 -3.30; N -0.11 2.11 -2.83; B 1.21 1.36 -3.04; N -0.73 -3.23 1.33"}, "cell 3": {"from_its_crystal_eV": 1.08, "charge_correction_in_that_eV": 0.33, "film's_bonds_changed": {"broken": {"B–N": 3}, "made": {"B–N": 4, "B–B": 1}}, "neighbours_Å": "B 1.99, N 2.00, B 2.03, N 2.04, N 2.25", "guest's_Bader_charge_e": 0.48, "cell's_moment_μB": 0, "highest_filled_level": {"over_the_film's_valence_edge_eV": 0.97, "share_on_the_guest": 0.45}, "atoms_within_3.6_Å_of_the_guest_xyz": "B -0.68 1.64 -0.90; N -0.22 -1.04 1.69; B -1.70 0.96 0.53; N 1.92 -0.41 -0.52; N -1.16 -1.42 -1.30; B 0.42 0.08 2.28; N 1.68 0.70 1.77; B 2.51 0.32 0.65; B -2.23 -0.18 -1.44; B -1.08 -2.44 -0.25; N -1.51 1.18 -1.94; N -2.77 0.26 -0.04; B 2.18 0.46 -1.70; B -0.40 -1.49 -2.48; N -1.60 2.00 1.56; B -0.50 2.80 1.04; B -1.26 -1.94 1.96; B 2.29 -1.73 -0.98; N -0.56 3.01 -0.42; N -2.14 -2.43 0.80; N 1.64 0.33 -2.99; B -1.53 1.29 2.82; N -0.26 0.89 3.35; B 1.75 2.12 2.24; N 0.74 3.04 1.78"}}}, "+1": {"mean_from_its_crystal_eV": {"r²SCAN": 0.76, "r²SCAN+rVV10": 0.67, "PBEsol": 0.52}, "mean_from_the_free_atom_eV": {"r²SCAN": -3.14, "r²SCAN+rVV10": -3.46, "PBEsol": -3.55, "HSE06": -2.68, "DD-PBE0": -2.69}, "r²SCAN_lowest_sites": {"cell 1": {"from_its_crystal_eV": 0.97, "charge_correction_in_that_eV": 0.15, "film's_bonds_changed": {"broken": {"B–N": 2}, "made": {"B–N": 3}}, "neighbours_Å": "N 1.85, N 1.95", "guest's_Bader_charge_e": 0.62, "cell's_moment_μB": 0, "highest_filled_level": {"over_the_film's_valence_edge_eV": 0.01, "share_on_the_guest": 0.27}, "atoms_within_3.6_Å_of_the_guest_xyz": "N -1.21 1.16 -0.79; N 1.51 -0.87 0.87; B 1.12 -2.24 0.43; B 1.43 -0.07 2.17; B -0.84 1.47 -2.14; B 2.78 -0.50 0.16; B -0.53 -0.98 -2.60; B -2.61 1.11 -0.58; N -1.72 -2.47 0.02; N 0.82 -1.42 -2.63; N -0.67 0.40 -3.10; N 2.01 1.24 2.15; N -2.89 -0.61 1.49; B -2.51 -2.00 1.11; N 1.73 -2.82 -0.81; N 3.32 0.80 0.06; N 0.34 -3.23 1.13; N -1.77 -1.74 -2.43"}, "cell 2": {"from_its_crystal_eV": 0.48, "charge_correction_in_that_eV": 0.15, "film's_bonds_changed": {"broken": {"B–N": 2}, "made": {"B–N": 3}}, "neighbours_Å": "N 1.84, N 1.93, B 2.19", "guest's_Bader_charge_e": 0.62, "cell's_moment_μB": 0, "highest_filled_level": {"over_the_film's_valence_edge_eV": -0.31, "share_on_the_guest": 0.52}, "atoms_within_3.6_Å_of_the_guest_xyz": "N 0.72 -0.45 1.63; N -0.18 0.13 -1.92; B 1.30 0.04 -1.76; B -0.75 1.44 -1.66; B -0.41 -1.11 2.12; N 1.92 -1.21 -1.43; N -1.62 -0.31 2.13; B 1.92 -1.12 1.76; N -2.17 1.61 -1.37; N 2.15 1.22 -1.81; B -0.92 -0.83 -2.85; N 2.97 -0.78 0.81; N 0.08 2.58 -1.87; B 3.07 -0.81 -0.58; B -1.24 0.92 2.84; B 1.43 -2.55 -1.55; N 0.34 -3.27 -0.85; B -3.02 0.43 -1.54; N -1.37 -2.15 -2.30; N -0.35 -2.52 2.42; B 1.49 2.46 -2.15"}, "cell 3": {"from_its_crystal_eV": 0.84, "charge_correction_in_that_eV": 0.17, "film's_bonds_changed": {"broken": {"B–N": 3}, "made": {"B–N": 4}}, "neighbours_Å": "N 1.91, N 1.94, N 1.94, B 2.15", "guest's_Bader_charge_e": 0.65, "cell's_moment_μB": 0, "atoms_within_3.6_Å_of_the_guest_xyz": "N 1.77 0.62 -0.35; N -1.45 -0.79 -1.02; N -0.33 -0.19 1.90; B -1.19 -1.79 0.07; B -0.55 -0.52 -2.13; B 2.19 -0.75 -0.73; B 0.34 0.90 2.53; B -1.99 1.95 0.33; B 2.35 1.23 0.91; B -2.66 0.14 -0.88; B -1.35 -1.11 2.25; N -0.20 -2.88 0.40; N 2.13 -1.99 -0.07; N -1.59 2.22 -1.07; B 1.94 1.70 -1.43; B 1.15 -2.58 0.88; N 1.54 1.59 2.02; N -2.21 -1.75 1.14; B -0.25 2.82 -1.23; N -2.96 0.89 0.34; N 0.76 2.21 -2.12; N 0.28 -1.61 -2.70; N -0.79 0.54 -3.14; N -1.38 2.59 1.48"}}}}, "charges_with_no_value": {"0": "In r²SCAN much of the spin lies in the film, away from the guest, in most or all of the cells.", "+2": "In r²SCAN a hole lies in the film, or in a new bond between its anions, in most or all of the cells."}, "doubts": ["Some of these results are doubtful; see the notes after them."], "notes_on_the_results": {"doubts": ["At charge −1 in cell 2, a site that was lower only by the film's own settling was passed over.", "At charge −1 in cell 2, the film ends 1.04 eV lower in r²SCAN once the guest is taken out again, and that gain isn't counted.", "At charge −1 in cell 3, a site that was lower only by the film's own settling was passed over.", "At charge +1 in cell 1, the guest binds to or undoes a flaw of the cell's own (B with 4 bonds), which may hold some of the charge, and may be rarer in a real film.", "At charge +1 in cell 1, the film ends 0.14 eV lower in r²SCAN once the guest is taken out again, and that gain isn't counted.", "At charge +1 in cell 2, the film ends 2.57 eV lower in r²SCAN once the guest is taken out again, and that gain isn't counted.", "At charge +1 in cell 3, a site that was lower only by the film's own settling was passed over.", "At charge +1 in cell 3, the film ends 0.84 eV lower in r²SCAN once the guest is taken out again, and that gain isn't counted."]}, "run_times": ["the guest's starting places, by geometry alone, 3 runs: 15 to 17 s each on 4 vCPUs (AMD EPYC).", "relaxations with a learned potential, and not DFT, 24 runs (133 atoms): 7 to 38 s each on one shared H100.", "relaxations at each charge, in r²SCAN at the searches' cutoff, in our DFT code, 3 runs (133 atoms): 74 to 122 s each on one H200.", "relaxations at each charge, in r²SCAN at the searches' cutoff, in our DFT code, 8 runs (133 atoms): 44 to 149 s each on 4 vCPUs (AMD EPYC, AMD EPYC 9755).", "single points in r²SCAN, then r²SCAN+rVV10, then PBEsol, with the search for lower states, in our DFT code, 9 runs (132 to 133 atoms): 33 to 209 s each on 8 vCPUs (AMD EPYC, AMD EPYC 9755, Intel Xeon).", "single points in HSE06, then DD-PBE0, with the search for lower states, in our DFT code, 6 runs (132 to 133 atoms): 12 to 19 s each on one H200.", "relaxations of the film with the guest taken out, in r²SCAN at the searches' cutoff, in our DFT code, 9 runs (132 atoms): 64 to 282 s each on 4 vCPUs (AMD EPYC).", "single points in r²SCAN, with the search for lower states, in our DFT code, 9 runs (132 atoms): 46 to 114 s each on 8 vCPUs (AMD EPYC, AMD EPYC 9755, Intel Xeon).", "single points in HSE06, then DD-PBE0, with the search for lower states, in our DFT code, 3 runs (133 atoms): 13 to 23 s each on one H100.", "the free atom in r²SCAN, in our DFT code (1 atoms): 21 s on 8 vCPUs (AMD EPYC).", "the free atom in r²SCAN+rVV10, in our DFT code (1 atoms): 31 s on 8 vCPUs (AMD EPYC).", "the free atom in PBEsol, in our DFT code (1 atoms): 10 s on 8 vCPUs (AMD EPYC).", "the free atom in HSE06, in our DFT code (1 atoms): 35 s on 8 vCPUs (AMD EPYC).", "the free atom in DD-PBE0, in our DFT code (1 atoms): 33 s on 8 vCPUs (AMD EPYC).", "the guest's own crystal, relaxed in r²SCAN, in our DFT code (1 atoms): 8 s on 8 vCPUs (AMD EPYC).", "the guest's own crystal, relaxed in r²SCAN+rVV10, in our DFT code (1 atoms): 10 s on 8 vCPUs (AMD EPYC).", "the guest's own crystal, relaxed in PBEsol, in our DFT code (1 atoms): 7 s on 8 vCPUs (AMD EPYC)."]}